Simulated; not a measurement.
{"formula": "TaPd6Au", "space_group": "P4/mmm", "property": "orbital make-up of the electronic states", "method": {"name": "r²SCAN, with Löwdin's projections of the states", "program": "our DFT code", "known_error": "In our tests on 61 crystals, our DFT code and VASP agreed within 0.05 eV on a centre and 1 point on a share nine times in ten, but another choice of orbitals often changes a share by 10 to 60% of itself, and typically moves a centre by 0.1 eV, or by 0.3 for an early metal's d and 0.7 for a metal's p."}, "notes": ["Our DFT code projects the states on free atoms' orbitals, made orthogonal by Löwdin's method, and our own script averages over energy, so counts and shares are approximate.", "A shell's centre is the mean energy of the middle 80% of its filled states, over all its element's atoms, and its marks are the means around their 10% and 90% points. Its count includes its share of the bonds, so a formally empty shell has one too.", "Energies are from the Fermi level, and states are counted down to −12 eV, or −17 for Ta 5d. A shell may have gaps between its marks, so its centre is a mean and needn't be a level. Weight in a distant band can pull a mark far out, and the centre too.", "Densities of states are of both spins, and are converged to about 5%, except beside narrow peaks and in dips. Those at the Fermi level are averaged over about 0.1 eV, so beside a steep edge they take in its tail.", "The rest of the states lies in shells that aren't named, such as most elements' outer s, or in no orbital, as between the atoms. Most metals' empty p shells aren't projected on, so their neighbours' counts and shares take in part of that weight.", "These states are calculated without spin–orbit coupling, which would split Au 5d and Ta 5d."], "structure": {"cell": {"a": 3.94, "c": 7.938}, "sites": [["Ta", "1a", 0, 0, 0], ["Pd", "1c", 0.5, 0.5, 0], ["Pd", "1d", 0.5, 0.5, 0.5], ["Pd", "4i", 0, 0.5, 0.2381], ["Au", "1b", 0, 0, 0.5]], "relaxed_in": "r²SCAN", "starting_structure": "a calculated one from the Alexandria database"}, "values": {"filled_shells": {"Ta 5d": {"electrons_per_atom": 3.6, "centre_eV": -3.39, "lower_mark_eV": -5.4, "upper_mark_eV": -0.9}, "Pd 4d": {"electrons_per_atom": 9.3, "centre_eV": -2.82, "lower_mark_eV": -5.0, "upper_mark_eV": -0.8}, "Au 5d": {"electrons_per_atom": 9.7, "centre_eV": -3.93, "lower_mark_eV": -5.3, "upper_mark_eV": -1.4}}, "states_at_the_fermi_level_per_eV_per_atom": 0.46, "mean_states_per_eV_per_atom_in_ranges_from_the_fermi_level": {"−1.5 to 0 eV": 1.27, "−0.3 to 0 eV": 0.8, "0 to 0.3 eV": 0.3, "0 to 1.5 eV": 0.39}, "shares_at_the_fermi_level_percent": {"Pd 4d": 63, "Ta 5d": 11, "Au 5d": 6, "the rest": 19}, "states_at_the_fermi_level_per_eV_per_atom_of_its_element": {"Ta 5d": 0.41, "Pd 4d": 0.39, "Au 5d": 0.24}}, "ground_state": {"method": "r²SCAN", "program": "our DFT code", "energy_above_hull_meV_per_atom": 0, "magnetic_order": "none"}, "notes_on_the_results": {"notes": ["Within 1.5 eV of the Fermi level the density of states, per eV and atom and averaged over about 0.1 eV, is highest (1.89) at the lower end of that range. Within 1.5 eV of the Fermi level it is lowest (0.18) at +0.75 eV."]}, "run_times": {"this_property": ["Our DFT code, r²SCAN single point with density of states (8 atoms, 405 k-points, 2,601-point k-mesh for the density of states): 13 s on 16 vCPUs (AMD EPYC)."]}}